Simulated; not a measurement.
{"formula": "Sc12Ni6Sn", "space_group": "Im-3", "property": "electric field gradients and quadrupole couplings", "method": {"name": "r²SCAN", "program": "our DFT code", "known_error": "In our tests on 74 crystals, none a known magnet or with a U, 83 quadrupole couplings lay typically 10% from the measured ones, but small ones can be far off, and in four salts with nearly degenerate d orbitals Fe's Mössbauer splittings were mostly 1.6 to 3 times too large."}, "notes": ["The gradients are for atoms at rest. Vzz is the tensor's principal value of largest size. A coupling is the size of eQVzz/h, for the isotope's tabulated quadrupole moment Q (Stone, IAEA, INDC(NDS)-0833, 2021).", "Spin–orbit coupling is left out, which can move the gradients at and beside Sn. In our tests it moved some heavy elements' by next to nothing, and Bi's in Bi₂Se₃ by over half.", "The gradient at Ni is less sure than the known error says. In our repeats of gradients over 0.3 × 10²¹ V/m² that passed our other checks, our DFT code's and VASP's sizes differed by over a quarter at 17 of 48 sites of Ni and 12 of 44 of Ir, against 4% of all others.", "The gradients are those of the magnetic state, whose order, uneven filling of the orbitals or slight distortion can give a site a gradient or an asymmetry that the structure's symmetry forbids. Where it makes a site's atoms differ, the largest is given. An NQR line leaves out the hyperfine field of that order, which would split it."], "caution": "Some of these results are doubtful; see the notes after them.", "structure": {"cell": {"a": 9.019}, "sites": [["Sc", "24g", 0, 0.1895, 0.2996], ["Ni", "12e", 0.1299, 0, 0.5], ["Sn", "2a", 0, 0, 0]], "relaxed_in": "r²SCAN", "starting_structure": "a calculated one from the Alexandria database"}, "values": {"sites": {"Sc": {"Vzz_1e21_V_per_m2": -1.81, "asymmetry": 0.03, "Vzz_axis": "at 83° to its shortest bond (to Ni)", "isotope": "45Sc", "quadrupole_coupling_size_MHz": 9.63, "highest_NQR_line_MHz": 2.06}, "Ni": {"Vzz_1e21_V_per_m2": -7.77, "asymmetry": 0.83, "isotope": "61Ni", "quadrupole_coupling_size_MHz": 30.4, "highest_NQR_line_MHz": 16.9}, "Sn": {"Vzz_1e21_V_per_m2": 0.0}}}, "ground_state": {"method": "r²SCAN", "program": "our DFT code", "energy_above_hull_meV_per_atom": 10, "magnetic_order": "ferromagnetic", "kind_of_order_is_decided_in_this_method": false}, "notes_on_the_results": {"notes": ["Among the atoms of Sc, Vzz lies along 6 different directions.", "At Ni, a coarser mesh of k-points may change the gradient by up to a quarter, or by 0.04 × 10²¹ V/m² where it is small.", "Where the asymmetry is near 1, Vzz's sign and axis say little.", "The remaining notes are on the crystal's structure and ground state.", "The magnetic order is undecided, since the lowest states are too close to rank with confidence. DFT often gives a metal weak moments that the real one lacks, so this one's may not be real."]}, "run_times": {"this_property": ["Our DFT code, r²SCAN single point with electric field gradients, 2 runs (19 atoms, spin-polarised): 46 s (256 k-points) and 56 s (8×8×8 k-mesh) on 16 vCPUs."]}}